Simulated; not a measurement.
{"formula": "Y2Zn5Al3", "space_group": "P-4m2", "property": "Bader charges", "method": {"name": "r²SCAN, with Bader's analysis of the density", "program": "our DFT code", "known_error": "In our tests on over 100 crystals, our DFT code's and VASP's mean charges of an element differed by 0.01 e in the median, and by about 0.3 e at most, in perchlorates, where our DFT code's match a calculation with all the electrons."}, "notes": ["Sites are numbered by element in the order of the structure's list, and are given only where an element's atoms differ by 0.05 e or more.", "A Bader charge is not an oxidation state: in a salt it's usually smaller, and in an alloy it also counts how the atoms share the space.", "Our own script averages the atoms' charges, and gives any maximum of the density on a bond between two like atoms of a non-metal or metalloid to those atoms.", "Electrons between the atoms, as in an electride, count as an atom's unless the density has a maximum there."], "values": {"mean_charges_e": {"Y": 1.63, "Zn": -0.68, "Al": 0.05}, "charges_of_unlike_sites_e": {"Zn1": -0.27, "Zn2": -0.26, "Zn3": -0.98, "Zn4": -0.95, "Al1": -0.03, "Al2": 0.09}, "mean_basin_volumes_Å3": {"Y": 16.9, "Zn": 19.3, "Al": 17.6}}, "structure": {"cell": {"a": 4.156, "c": 10.585}, "sites": [["Y", "2g", 0, 0.5, 0.2444], ["Zn", "1a", 0, 0, 0], ["Zn", "1b", 0.5, 0.5, 0], ["Zn", "1c", 0.5, 0.5, 0.5], ["Zn", "2g", 0, 0.5, 0.8731], ["Al", "1d", 0, 0, 0.5], ["Al", "2g", 0, 0.5, 0.6465]], "relaxed_in": "r²SCAN", "starting_structure": "a calculated one from the Alexandria database"}, "ground_state": {"method": "r²SCAN", "program": "our DFT code", "energy_above_hull_meV_per_atom": 66, "magnetic_order": "none"}, "notes_on_the_results": {"notes": ["The remaining notes are on the crystal's structure and ground state.", "Another structure of this formula, one from Alexandria in space group Ibam, lies 38 meV per atom below the crystal."]}, "run_times": {"this_property": ["Our DFT code, r²SCAN single point with Bader charges (10 atoms, 486 k-points): 61 s on 4 vCPUs (Intel Xeon)."]}}